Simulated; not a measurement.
{"formula": "SrAu3Sc4O12", "space_group": "Im-3", "property": "relaxed structure and formation energy", "method": {"name": "r²SCAN", "program": "our DFT code", "known_error": "On oxides and halides in our tests, it missed measured formation enthalpies by 0.07 eV per atom and volumes by 1% on average. Its competing phases and elements may have used any of our builds. Put on one zero, their energies agreed within 0.13 meV per atom in nine of ten, but about one magnetic run in fifty ended in another state."}, "notes": ["A learned potential took the relaxation's first steps, and DFT finished it. No distortion of lower symmetry was looked for, except any that an order of spins or orbitals brings, so the crystal may be unstable against one.", "The values with spin–orbit coupling rest on a further run, with no atom moved and the spins started along c. All the others leave it out. In our tests on six compounds, our DFT code and VASP differed by 0.01 eV per atom on average in the coupling's effect on the formation energy.", "The hull is built from a list of measured and predicted phases of these elements, in the same method. Most of those were relaxed by a learned potential and then loosely by DFT, which in a few left the potential's cell as it was.", "In our tests the cohesive energies of 22 transition metals missed by 0.4 eV per atom on average, and a compound carries its elements' errors in proportion.", "The states at the Fermi level are averaged over about 0.1 eV.", "Our list of phases has no other structure of this formula, so none was compared.", "Without a U, r²SCAN can turn an insulating oxide or halide with moments into a metal.", "r²SCAN can give a metal moments that are too large, or that the real one lacks, and can choose the wrong order."], "caution": "Some of these results are doubtful; see the notes after them.", "structure": {"cell": {"a": 7.852}, "sites": [["Sr", "2a", 0, 0, 0], ["Au", "6b", 0, 0.5, 0.5], ["Sc", "8c", 0.25, 0.25, 0.25], ["O", "24g", 0, 0.1691, 0.3085]], "relaxed_in": "r²SCAN", "before_relaxation": {"source": "a calculated one from the Alexandria database", "space_group": "Im-3", "cell": {"a": 7.94}, "sites": [["Sr", "2a", 0, 0, 0], ["Au", "6b", 0, 0.5, 0.5], ["Sc", "8c", 0.25, 0.25, 0.25], ["O", "24g", 0, 0.1698, 0.3072]]}}, "values": {"formation_energy_eV_per_atom": -2.323, "energy_above_hull_meV_per_atom": 63, "cohesive_energy_eV_per_atom": 5.44, "band_gap_eV": 0.0, "states_at_fermi_level_per_eV_per_atom": 0.39, "unenhanced_sommerfeld_coefficient_mJ_per_K2_per_mol_of_atoms": 0.91, "density_g_per_cm3": 7.21, "volume_Å3_per_atom": 12.1, "magnetic_order": "ferromagnetic", "kind_of_order_is_decided_in_this_method": false, "net_moment_μB_per_formula_unit": 1.0, "formation_energy_with_spin_orbit_eV_per_atom": -2.34, "band_gap_with_spin_orbit_eV": 0.0, "states_at_fermi_level_with_spin_orbit_per_eV_per_atom": 0.45, "dimensions_of_bonding": 3, "is_polar": false, "nearest_neighbours_Å": {"Au–O": 2.01, "Sc–O": 2.11, "Sr–O": 2.76}, "neighbours": {"Sr": "12 O at 2.76 Å [SrO₁₂ icosahedron]", "Au": "4 O at 2.01 Å [AuO₄ square, angles 83 to 97°]", "Sc": "6 O at 2.11 Å [ScO₆ octahedron]", "O": "1 Au at 2.01 Å, 2 Sc at 2.11 Å and 1 Sr at 2.76 Å"}, "shortest_distances_of_other_pairs_Å": {"Sr–Sc": 3.4, "Au–Sc": 3.4, "Sr–Au": 3.93, "Au–Au": 3.93, "Sc–Sc": 3.93}, "lowest_mixture_of_other_formulas": [{"formula": "Sc2O3", "space_group": "Ia-3", "share_of_atoms": 0.458, "formation_energy_eV_per_atom": -3.857, "structure_is_from": "the Materials Project"}, {"formula": "SrAu2O4", "space_group": "I4_1/a", "share_of_atoms": 0.35, "formation_energy_eV_per_atom": -1.245, "structure_is_from": "the Materials Project"}, {"formula": "Au3ScO6", "space_group": "C2/m", "share_of_atoms": 0.167, "formation_energy_eV_per_atom": -1.09, "structure_is_by_analogy": true}, {"formula": "O2", "space_group": "C2/m", "share_of_atoms": 0.025, "formation_energy_eV_per_atom": -0.028, "structure_is_from": "the Materials Project"}], "energy_above_that_mixture_meV_per_atom": 63}, "notes_on_the_results": {"notes": ["Through its 12 O, Sr shares faces with 8 Sc, and edges with 6 Au. Through its 4 O, Au shares edges with 2 Sr, and corners with 8 Sc. Through its 6 O, Sc shares faces with 2 Sr, and corners with 6 Au and 6 Sc (Sc–O–Sc 136°).", "The formation energy is relative to fcc Sr (ferromagnetic in r²SCAN, unlike the real metal; the moments lower that metal by about 8 meV per Sr atom), fcc Au, hcp Sc (ferromagnetic in r²SCAN, unlike the real metal; the moments lower that metal by about 40 meV per Sc atom) and O₂ molecules.", "The magnetic order is undecided, since a rougher run with opposed spins, which are slight within the atomic spheres, ended near or below parallel spins and wasn't followed up.", "Its Fermi level lies about 0.2 eV below a gap of about 2.1 eV, with 1 hole between them for every 20 atoms. A functional without exact exchange, or a high symmetry, can spread out a carrier that the real crystal traps."]}, "run_times": {"relaxation_and_ground_state": ["The learned potential PET-MAD, first guess at the structure, which DFT may not use (20 atoms): 15 s on 4 vCPUs (AMD EPYC).", "Our DFT code, r²SCAN single point, 4 runs (20 atoms): from 15 s (5×5×5 k-mesh, light settings) to 21 s (32 k-points, spin-polarised) on 4 vCPUs (Intel Xeon), summing to 73 s.", "Our DFT code, r²SCAN single point, 5 runs: from 9 s (20 atoms, 5×5×5 k-mesh, spin-polarised, light settings) to 13 s (40 atoms, 54 k-points, spin-polarised, light settings) on 16 vCPUs (AMD EPYC), summing to 52 s.", "Our DFT code, r²SCAN relaxation (20 atoms, 6×6×6 k-mesh, spin-polarised, 5 steps): 8 s on 16 vCPUs (AMD EPYC).", "Our DFT code, r²SCAN single point with band energies, 2 runs (20 atoms, 8×8×8 k-mesh, spin-polarised): 10 s (bands at 9 k-points) and 20 s (bands at 57 k-points) on 16 vCPUs (AMD EPYC).", "Our DFT code, r²SCAN single point with density of states (20 atoms, 5×5×5 k-mesh, 10×10×10 k-mesh for the density of states, spin-polarised): 13 s on 16 vCPUs (AMD EPYC).", "Our DFT code, r²SCAN+SOC single point with density of states (20 atoms, 5×5×5 k-mesh, 10×10×10 k-mesh for the density of states): 2.3 min on 16 vCPUs (Intel Xeon).", "Together these used 70 vCPU-minutes."]}}